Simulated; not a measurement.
{"formula": "Ba6N3H2Cl", "space_group": "P-3m1", "property": "band gap", "method": {"name": "HSE06, without phonons or spin–orbit coupling, but for the values that name the coupling", "program": "dft", "known_error": "In our tests on 150 semiconductors to which it gave 1 to 4 eV, HSE06 missed the measured gap by 0.3 eV on average, and was up to about 1 eV too narrow in ionic ones."}, "structure": {"cell": {"a": 4.016, "c": 21.277}, "sites": [["Ba", "2c", 0, 0, 0.2496], ["Ba", "2d", "1/3", "2/3", 0.0701], ["Ba", "2d", "1/3", "2/3", 0.6103], ["N", "1a", 0, 0, 0], ["N", "2d", "1/3", "2/3", 0.3202], ["H", "2d", "1/3", "2/3", 0.8401], ["Cl", "1b", 0, 0, 0.5]], "relaxed_in": "r²SCAN+rVV10", "starting_structure": "a calculated one, made by putting other elements into a structure from the Materials Project or the Crystallography Open Database and relaxing it with the learned potential PET-OMat"}, "values": {"band_gap_eV": 1.94, "gap_type": "direct", "valence_top_at": "M", "conduction_bottom_at": "M", "least_direct_gap_eV": 1.94, "band_gap_with_spin_orbit_eV": 1.93}, "ground_state": {"method": "r²SCAN+rVV10", "program": "dft", "energy_above_hull_meV_per_atom": 14, "band_gap_eV": 1.24, "magnetic_order": "none"}, "notes_on_the_results": {"notes": ["The gap with spin–orbit coupling is HSE06's, less the 0.01 eV that the coupling takes from the gap in r²SCAN on this structure."]}, "run_times": {"this_property": ["HSE06 single point with band energies (12 atoms, 98 k-points, bands at 4 k-points): 37 s on 16 vCPUs (AMD EPYC).", "r²SCAN single point, 2 runs (12 atoms): 6 s (36 k-points) and 16 s (162 k-points) on 4 vCPUs (Intel Xeon).", "r²SCAN single point with band energies, 2 runs (12 atoms, 36 k-points): 7 s (bands at 7 k-points) and 21 s (bands at 34 k-points) on 4 vCPUs (Intel Xeon).", "r²SCAN+SOC single point with band energies (12 atoms, 36 k-points, with a search for the band edges over many further k-points): 18 s on 16 vCPUs (AMD EPYC).", "Together these used 18 vCPU-minutes.", "Of these, the runs added for a study of the band edges with spin–orbit coupling (methods run: r²SCAN, r²SCAN+SOC) used 8.1 vCPU-minutes.", "A calculation may also rest on runs that weren't added for it."]}}